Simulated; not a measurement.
{"formula": "GdFeO3", "space_group": "Pnma", "property": "a calculation that gave no result", "of": "the optical frequencies, with the atoms that move in each", "method": {"name": "lattice dynamics at Γ, starting from the crystal as relaxed in vdW-DF2", "program": "VASP 6.6.1", "in_general": "The harmonic frequencies at the zone centre of the primitive cell are calculated in the ground state's own method and magnetic order, for a metal or an insulator. They leave out the longitudinal shift, anharmonicity and the rest of the zone, so they can't show that a crystal is stable. Against 15 or more crystals' measurements, r²SCAN's and HSE06's highest frequency was typically 2 or 3% off, more if soft. Our DFT code gives the force constants, or VASP the forces on displaced atoms, from which our own scripts take them. The scripts impose the crystal's symmetry and the acoustic sum rule, and find the modes."}, "notes": ["Its times may leave out other runs that it had begun."], "structure": {"cell": {"a": 6.187, "b": 7.472, "c": 5.396}, "sites": [["Gd", "4c", 0.0903, 0.25, 0.4852], ["Fe", "4a", 0, 0, 0], ["O", "4c", 0.4536, 0.25, 0.615], ["O", "8d", 0.1597, 0.5496, 0.7103]], "relaxed_in": "vdW-DF2", "starting_structure": "a measured one from the Crystallography Open Database"}, "notes_on_the_results": {"notes": ["The electrons did not reach self-consistency in VASP."]}, "run_times": {"this_calculation": ["VASP, vdW-DF2 forces in one displaced cell for Γ phonons, 5 runs (20 atoms, 160 k-points, spin-polarised): 2.7 to 3.5 h each on 16 vCPUs (AMD EPYC), summing to 15 h.", "VASP, vdW-DF2 forces in one displaced cell for Γ phonons, with its SCF unconverged (20 atoms, 160 k-points, spin-polarised): 3.3 h on 16 vCPUs (AMD EPYC).", "Together these used 292 vCPU-hours."]}}